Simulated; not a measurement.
{"formula": "Ta5Nb4Au", "space_group": "P4/mmm", "property": "optical response and colour of a metal", "method": {"name": "r²SCAN", "program": "dft", "known_error": "In our tests on 21 metals, its reflectance near 633 nm missed the measured one by 4 percentage points in the median, but by 19 to 28 in copper, TiN and AuAl₂, and in an earlier test by 38 in VN."}, "notes": ["The spectrum is that of independent particles, without local fields or spin–orbit coupling. The free electrons' damping isn't calculated, but taken as 0.1 eV. The transitions between bands are smeared by 0.1 eV, and their lifetimes, which would smooth peaks and dips, are left out.", "A reflectance is a flat surface's at normal incidence, and the colour is that of its mirror reflection in daylight. They and ε are means over polarisations. The film is free-standing and has that mean ε, and the sunlight is AM1.5G. The sphere is far smaller than the wavelength, and a value for a range is a mean over photon energy.", "The lowest plasmon is taken as the first energy at which ε₁ rises through zero with an ε₂ under 2, or under 5 if that zero is sharp. The strongest peak of energy loss can lie far higher. Over 8 eV ε₁ often grazes zero, so the plasmon can be many eV wide, and another zero could have counted. Its energy hasn't been tested against measurement."], "values": {"unscreened_plasma_energy_of_free_electrons_eV": 5.64, "least_unscreened_plasma_energy_over_polarisations_eV": 4.27, "polarisation_of_plasmon_and_onset": "across c", "lowest_plasmon_eV": 13.6, "interband_onset_eV": null, "reflectance_percent": {"450 nm": 48, "550 nm": 52, "633 nm": 58, "650 nm": 62}, "permittivity_at_633_nm": {"ε1": -5.9, "ε2": 14}, "interband_ε2": {"0.5 eV": 131, "0.75 eV": 73, "1 eV": 42, "1.25 eV": 35, "1.5 eV": 23, "2 eV": 14, "3 eV": 16, "5 eV": 18}, "plasmonic_quality_−ε1/ε2_at_633_nm": 0.41, "colour_CIELAB": {"L*": 77, "a*": 3, "b*": 4, "C*": 5}, "sunlight_absorbed_by_an_opaque_piece_percent": 33, "daylight_through_a_10_nm_film_percent": 28, "width_of_hyperbolic_range_eV": 0.0, "absorption_of_a_small_sphere_in_water_um2_per_um3": {"400 to 700 nm": 16, "700 to 1350 nm": 3.6}, "mean_interband_ε2_from_800_to_2500_nm": 54}, "structure": {"cell": {"a": 3.331, "c": 16.17}, "sites": [["Ta", "1a", 0, 0, 0], ["Ta", "2g", 0, 0, 0.2044], ["Ta", "2g", 0, 0, 0.3975], ["Nb", "2h", 0.5, 0.5, 0.1002], ["Nb", "2h", 0.5, 0.5, 0.3039], ["Au", "1d", 0.5, 0.5, 0.5]], "relaxed_in": "r²SCAN", "starting_structure": "a calculated one from the Alexandria database"}, "ground_state": {"method": "r²SCAN", "program": "dft", "energy_above_hull_meV_per_atom": 48, "magnetic_order": "none"}, "notes_on_the_results": {"notes": ["The free electrons' plasma energy is 5.64 eV (6.2 across c and 4.3 along c). The plasmon is given for light polarised across c, where the crystal conducts best. That polarisation's ε₁ first rises through zero at 2.41 eV, but with an ε₂ of 15 that is too damped to count as a plasmon. The lowest zero that is sharp, or has little loss, is the plasmon at 13.60 eV.", "Up to 8 eV, the mean ε₂ of the transitions between bands has a local peak of 18 at 5.1 eV. For light polarised across c, the ε₂ of the transitions between bands is already over 1 at 0.3 eV, the lowest energy that is looked at, so no onset is given. A clear window, in which it stays under 1 just above the plasmon, is looked for only where the plasmon lies under 5 eV.", "At 633 nm, depending on the polarisation, it reflects 57% across c and 61% along c, a contrast of 4 points.", "The absorption of a small sphere of it in water has no strong, clear peak between 0.5 and 5 eV. The sphere's plasmon needs ε₁ near −3.5 and a small ε₂.", "From 2.41 eV to 2.71 eV, ε₁ is negative for one polarisation and positive for another, and that is the widest of several such stretches. But to count as hyperbolic it has to be larger in size than ε₂ in both, and no such range is 0.05 eV wide. Within that stretch it comes nearest at 2.60 eV, where ε is 1.5 + 15i across c and −1.6 + 15i along c."]}, "run_times": {"this_property": ["r²SCAN single point with independent-particle optics (10 atoms, 324 k-points, 162-point k-mesh for the optics, 170 bands, k·p interpolation between the k-points): 57 s on 4 vCPUs (AMD EPYC)."]}}